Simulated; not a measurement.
{"formula": "MgHgSe2", "space_group": "P-4m2", "property": "point defect", "of": {"defect": "Se on Hg's site"}, "method": {"name": "r²SCAN+rVV10 supercell at one k-point, searched from several starting structures in PBEsol, corrected for its size, and set against HSE06's band edges", "program": "VASP 6.6.1, with our DFT code for the band edges and the permittivity, and pydefect 0.10.1 for the correction"}, "notes": ["Charges from +4 to −2 were calculated, in a supercell of 48 atoms whose images lie 11.3 Å apart. There, at one mean-value k-point, away from Γ, VASP relaxed 22 defect structures with PBEsol, and then, with r²SCAN+rVV10, the best at each charge that the defect held. A relaxation stops, often at its first step in the second functional, once it is predicted to gain under 4 meV more in the first or 8 meV in the second, and that gain is counted. One that runs out of steps may have up to 50 meV left. The size correction (after Kumagai and Oba) uses a static permittivity of 10.6 to 14.7 by axis.", "The remaining notes are on the crystal's structure and ground state.", "Without spin–orbit coupling, a narrow gap in r²SCAN+rVV10 of a compound of Sb, Te, Hg or Tl can be too wide as well as too narrow."], "caution": "Some of these results are doubtful; see the notes after them.", "values": {"host_band_gap_eV": 1.51, "stable_charges": [2, 1, 0, -2], "transition_levels": [{"charges": "+2/+1", "above_valence_band_eV": 0.35, "below_conduction_band_eV": 1.16}, {"charges": "+1/0", "above_valence_band_eV": 0.54, "below_conduction_band_eV": 0.98}, {"charges": "0/-2", "above_valence_band_eV": 1.39, "below_conduction_band_eV": 0.12}], "formation_energy_with_fermi_level_at_valence_band_top_eV": {"+2": 0.64, "+1": 0.99, "0": 1.52, "-1": 3.03, "-2": 4.31}, "formation_energy_with_fermi_level_in_mid_gap_eV": 1.52, "growth_for_these_energies": {"favours_the_defect": "most", "chemical_potentials_from_elements_at_0_K_eV": {"Se": -0.07, "Hg": -0.44}, "in_equilibrium_with": ["the phases into which the crystal would decompose, in its place", "solid HgSe from the Materials Project", "solid MgSe from the Materials Project", "solid MgSe₂ from the Materials Project"]}, "opposite_growth": {"chemical_potentials_from_elements_at_0_K_eV": {"Se": -0.51, "Hg": 0.0}, "in_equilibrium_with": ["the phases into which the crystal would decompose, in its place", "elemental Hg", "solid HgSe from the Materials Project"], "adds_to_formation_energy_eV": 0.88}, "unpaired_electrons": {"+2": 0, "+1": 1, "0": 0, "-2": 0}, "capture_of_a_carrier": {"charge_before": 1, "captures": "electron", "zero_phonon_line_eV": 0.98, "relaxation_energy_eV": 0.59, "mean_phonon_energy_meV": 21, "huang_rhys_factor": 28.4, "classical_barrier_to_nonradiative_capture_eV": 0.06, "emission_peak_if_radiative_eV": null, "emission_width_at_300_K_eV": null}}, "structure": {"cell": {"a": 4.298, "c": 5.941}, "sites": [["Mg", "1a", 0, 0, 0], ["Hg", "1c", 0.5, 0.5, 0.5], ["Se", "2g", 0, 0.5, 0.2355]], "relaxed_in": "r²SCAN+rVV10", "starting_structure": "a guess, made by putting other elements into a structure that a learned potential had relaxed, and scaling its cell"}, "ground_state": {"method": "r²SCAN+rVV10", "program": "our DFT code", "energy_above_hull_meV_per_atom": 37, "magnetic_order": "none"}, "notes_on_the_results": {"notes": ["Aligned by the mean electrostatic potential, HSE06's valence-band top lies 0.28 eV below r²SCAN+rVV10's, and its conduction-band bottom 0.21 eV above r²SCAN+rVV10's, whose gap is 1.02 eV with the supercell's settings. These values leave out spin–orbit coupling, which narrows the ground state's gap by 0.10 eV. Unless it is said below, a deep level stays put while those edges move, so its depth changes by that edge's shift.", "The level (0/−2) takes more than one electron at once (negative U), and there the charge −1 lies 0.11 eV higher.", "At a charge of +2, it has 4 Se at 2.57 to 2.61 Å, where Hg had 4 Se at 2.66 Å. At a charge of +1, with one unpaired electron and 80% of the atoms' spin on two Se, it has 4 Se at 2.57 to 3.08 Å, where Hg had 4 Se at 2.66 Å, and lies 0.5 Å off the site. At a charge of 0, it has 3 Se at 2.58 Å, where Hg had 4 Se at 2.66 Å (of which 1 Se is now 3.46 Å away), and lies 0.9 Å off the site. At a charge of −2, it has 2 Se at 2.51 to 2.83 Å and 2 Mg at 2.63 Å, where Hg had 4 Se at 2.66 Å (of which 2 Se are now 3.75 Å away), and lies 1.8 Å off the site, and one Se atom has moved 1.2 Å away from the defect's site.", "These energies put the crystal 37 meV per atom above its competing phases of other formulas, so it is taken as level with them, which narrows the chemical potentials' range or fixes them.", "At a charge of +1 the defect can capture an electron from the conduction-band bottom, which frees 0.98 eV. The atoms then move, by 5.4 amu^½ Å in mass-weighted distance, and give 0.59 eV to phonons, so the emission peaks at 0.38 eV. Of that relaxation, 0.13 eV is the correction for the cell's size, mostly for the ions' polarisation beyond it. The motion and its forces are only those within the cell. By the forces that set off that motion, the phonons' mean energy is 21 meV, and so the Huang–Rhys factor is 28. That makes the band 0.26 eV wide at half its height in the cold, and 0.42 eV at 300 K. The two states' parabolas cross 0.06 eV up, which is the classical barrier to capture without light. Any error in HSE06's gap passes into these energies. Stiff modes rule the phonons' mean energy, so the Huang–Rhys factor is a lower bound. By these energies so much of what the capture frees goes to phonons that it would hardly give light, so its peak and width are only for information. In our tests in GaN, this method's emission peaks were 0.15 to 0.9 eV too low.", "That near the conduction-band bottom, and at so high a charge, (0/−2) may not lie in the gap at all, given the error of the correction for the cell's size.", "The level (0/−2) lies inside r²SCAN's own conduction band, and would leave the gap if it moved with that edge to HSE06's. The charge +1 is stable by only 0.09 eV, which is within this method's error, so it may not be stable at all. Only the nearest neighbours are listed, so longer bonds may be left out.", "Another form of this crystal is 2 meV per atom lower, so this one may be unstable to a distortion that this supercell can't hold."], "on_the_method": {"known_error": "This sort of defect wasn't checked systematically, but donors' levels deeper than 0.1 eV were 0.4 eV from measured ones on average, and anion vacancies' 0.6 eV; formation energies were 0.5 eV off for Schottky and Frenkel pairs, nearly all in halides, and a like calculation of neutral oxygen vacancies was 0.8 eV off."}}, "run_times": {"this_property": ["Our DFT code, r²SCAN single point, 2 runs (4 atoms): 6 s (96 k-points) and 11 s (360 k-points) on 4 vCPUs (AMD EPYC).", "Our DFT code, r²SCAN single point with band energies, 2 runs (4 atoms, 96 k-points): 6 s (bands at 3 k-points) and 12 s (bands at 78 k-points) on 4 vCPUs (AMD EPYC).", "Our DFT code, HSE06 single point with band energies (4 atoms, 245 k-points, bands at 3 k-points): 43 s on 16 vCPUs (AMD EPYC).", "Our DFT code, r²SCAN single point with band energies (4 atoms, 245 k-points, bands at 4 k-points): 6 s on 4 vCPUs (AMD EPYC).", "Our DFT code, r²SCAN DFPT Γ-point phonons, permittivity and Born charges with their ground state (4 atoms, 192 k-points, 800-point k-mesh for the density and further k-points of its own for the field's response): 79 s on 4 vCPUs (AMD EPYC).", "Our DFT code, r²SCAN DFPT Γ-point phonons with their ground state (4 atoms, 768 k-points): 23 s on 16 vCPUs (AMD EPYC).", "pydefect, finite-size charge corrections, 23 runs: 2 to 3 s each on 4 vCPUs (AMD EPYC), summing to 58 s.", "Its runs, timed or not, include those on the perfect crystal, and any on an element, but not those behind its hull of competing phases."]}}